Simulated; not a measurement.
{"material": "amorphous In₄₄Zn₃₇Si₁₉ oxide", "family": "amorphous oxide semiconductors", "design": {"base": "In", "second": "Zn", "second_percent": 37, "third": "Si", "third_percent": 19, "fourth": null, "fourth_percent": 0}, "nominal_atomic_percent": {"In": 18.26, "O": 58.51, "Si": 7.88, "Zn": 15.35}, "method": "One cell of this glass, which learned potentials quenched from the melt and DFT then relaxed. One cell's values scatter about the glass's. Springs kept the hot anions from pairing. So fast a quench leaves more disorder than a real glass has, and the composition may really crystallise or unmix. VASP then calculated the cells in r²SCAN+rVV10 at one k-point, without spin. A cell counts as relaxed if no force is over 0.15 eV/Å. A learned potential proposes how the ions follow a strain or a field, and directions in which it slides are pinned. That can leave one cell's modulus a fifth too high. The moduli are Voigt's averages, an upper bound. Neighbours are counted within 1.32 times the cation's usual distance to its three nearest anions, and their means are over the cations. The mean bond length averages each kind of bond's median. The formation energy is from the elements' crystals and molecules, whose runs had their own cutoff and k-meshes, with no correction. The electrons' responses are plain r²SCAN's. The spectrum is of independent electrons on a finer mesh, with the empty bands raised by HSE06's shift. Tauc's line is fitted where α is 30,000 to 200,000 per cm, and no gap is given where it ends well below the cells' lowest transitions. The index is at 633 nm, from ε∞ in a finite field, with that spectrum's dispersion.", "check_against_measurements": {"summary": "Against measurements on dense films and bulk glasses of oxides and oxynitrides, this method's mean error, and its root-mean-square error in a change, were: density 1% low and 5% (45 cases); Young's modulus 18% low and 21% (29 cases); index 1% high and 3% (34 cases); dielectric constant κ 3% low and 37% (76 cases); Tauc gap 13% low and 23% (31 cases, and 1 with no value). Over amorphous materials of all sorts, they were 1% high and 2% for 50 bond lengths, and 1% high and 13% for 53 coordination numbers. No formation energy or thermal conductivity was compared.", "properties": {"density": {"bar": "met", "least_change_taken_as_resolved": "12%"}, "Young's modulus": {"bar": "missed, with an error in a change of 21% (23% among films), against a bar of 11% and 64% for predicting no change", "least_change_taken_as_resolved": "26%"}, "refractive index": {"bar": "missed, with an error in a change of 4.1% among films, against a bar of 3.5% and 19% for predicting no change", "least_change_taken_as_resolved": "7%"}, "dielectric constant κ": {"bar": "missed, with an error in a change of 37% (45% among films), against a bar of 15% and 90% for predicting no change", "least_change_taken_as_resolved": "57%"}, "mean bond length": {"bar": "missed, with an error in a change of 2.7% among films, against a bar of 2% and 22% for predicting no change", "least_change_taken_as_resolved": "4%"}, "mean coordination number": {"bar": "missed, with an error in a change of 13% (15% among films), against a bar of 10% and 69% for predicting no change", "least_change_taken_as_resolved": "17%"}}}, "atoms_in_the_cell": {"In": 18, "O": 58, "Si": 8, "Zn": 15}, "density_g_per_cm3": 5.608, "youngs_modulus_gpa": 98.71, "mean_coordination": 4.878, "mean_bond_length_angstrom": 2.025, "formation_energy_ev_per_atom": -2.016, "bulk_modulus_gpa": 99.624, "shear_modulus_gpa": 36.974, "failures": [], "structure_from_the_learned_potential": {"cubic_cell_side_angstrom": 10.783, "positions_angstrom": {"In": [[4.484, 6.08, 7.087], [4.963, 2.786, 7.091], [1.046, 10.026, 4.655], [6.497, 8.734, 6.839], [7.528, 5.414, 6.592], [2.133, 6.967, 9.891], [2.001, 1.351, 2.386], [8.229, 2.377, 8.87], [5.85, 0.451, 10.019], [1.499, 5.668, 4.038], [2.127, 8.399, 2.134], [8.181, 3.925, 0.948], [5.278, 3.498, 10.295], [2.209, 4.181, 8.364], [7.374, 6.555, 9.84], [0.796, 0.188, 7.809], [10.037, 3.21, 6.278], [8.145, 9.557, 3.83]], "O": [[6.022, 2.378, 4.149], [7.91, 3.146, 6.916], [9.502, 3.066, 10.31], [5.309, 6.039, 3.53], [1.224, 1.267, 5.876], [2.548, 5.868, 2.157], [2.854, 8.466, 0.153], [8.805, 5.98, 8.178], [5.475, 6.828, 10.778], [10.614, 5.522, 2.764], [5.439, 9.788, 0.692], [5.636, 4.576, 6.038], [2.64, 6.434, 7.99], [0.949, 3.698, 4.867], [0.134, 0.776, 3.181], [1.697, 3.287, 1.542], [7.112, 4.483, 10.004], [2.908, 3.257, 6.538], [9.53, 2.888, 2.33], [1.536, 0.809, 0.43], [8.911, 6.136, 0.817], [9.227, 5.013, 5.396], [7.205, 10.554, 5.508], [2.429, 10.252, 3.122], [6.103, 2.115, 8.738], [4.015, 1.593, 10.439], [3.004, 2.174, 4.066], [0.185, 6.833, 9.244], [6.604, 2.232, 0.713], [0.027, 6.957, 6.608], [9.843, 9.524, 5.111], [6.308, 6.77, 7.885], [4.214, 8.286, 2.617], [8.298, 8.488, 10.123], [0.209, 7.759, 1.275], [9.15, 1.95, 4.758], [2.998, 6.199, 5.387], [5.26, 0.045, 3.015], [5.276, 9.604, 8.638], [10.326, 9.883, 9.261], [7.948, 0.334, 9.641], [9.825, 1.355, 7.512], [2.584, 10.747, 8.853], [2.11, 4.979, 10.448], [4.56, 8.277, 6.169], [9.081, 7.559, 3.173], [7.556, 7.371, 5.392], [4.533, 0.858, 6.403], [4.308, 4.262, 8.546], [8.295, 0.544, 2.717], [7.478, 4.759, 2.82], [1.324, 7.857, 4.034], [0.222, 4.542, 7.771], [1.65, 2.338, 9.231], [8.329, 9.352, 7.645], [4.237, 4.274, 1.156], [1.85, 9.501, 6.585], [6.701, 8.611, 2.749]], "Si": [[9.501, 1.534, 3.208], [5.366, 9.402, 2.26], [2.059, 2.567, 5.34], [8.681, 9.76, 9.165], [10.392, 6.077, 7.92], [2.631, 4.562, 1.164], [2.542, 1.142, 9.966], [9.881, 6.75, 1.977]], "Zn": [[8.981, 10.736, 6.401], [7.295, 1.803, 5.479], [9.563, 7.425, 5.228], [5.834, 4.256, 3.969], [4.259, 7.425, 4.433], [6.5, 1.491, 2.429], [0.41, 2.618, 0.107], [4.863, 6.231, 1.679], [3.792, 10.041, 7.284], [4.747, 8.482, 10.164], [10.245, 8.223, 10.379], [4.556, 0.938, 4.53], [9.225, 4.388, 3.612], [1.903, 7.56, 6.396], [7.181, 6.714, 3.435]]}}, "structure_relaxed_by_dft": {"cubic_cell_side_angstrom": 10.754, "positions_angstrom": {"In": [[4.464, 6.057, 7.064], [4.949, 2.782, 7.062], [1.043, 10.004, 4.649], [6.473, 8.721, 6.818], [7.504, 5.408, 6.566], [2.137, 6.934, 9.886], [2.022, 1.338, 2.381], [8.203, 2.374, 8.841], [5.828, 0.454, 9.989], [1.495, 5.659, 4.039], [2.12, 8.398, 2.126], [8.164, 3.916, 0.938], [5.26, 3.496, 10.271], [2.2, 4.159, 8.353], [7.35, 6.542, 9.807], [0.802, 0.199, 7.801], [10.014, 3.208, 6.259], [8.119, 9.528, 3.821]], "O": [[5.987, 2.366, 4.137], [7.882, 3.151, 6.888], [9.482, 3.07, 10.267], [5.286, 6.024, 3.518], [1.222, 1.259, 5.855], [2.539, 5.859, 2.153], [2.841, 8.467, 0.141], [8.776, 5.97, 8.159], [5.441, 6.793, 10.734], [10.601, 5.499, 2.752], [5.416, 9.756, 0.671], [5.617, 4.56, 6.017], [2.636, 6.418, 7.981], [0.939, 3.692, 4.854], [0.15, 0.751, 3.168], [1.689, 3.266, 1.563], [7.092, 4.475, 9.964], [2.893, 3.247, 6.53], [9.536, 2.872, 2.292], [1.516, 0.79, 0.443], [8.886, 6.112, 0.816], [9.212, 5.023, 5.377], [7.182, 10.539, 5.49], [2.461, 10.227, 3.143], [6.08, 2.104, 8.701], [3.997, 1.593, 10.435], [3.011, 2.181, 4.055], [0.191, 6.809, 9.241], [6.594, 2.238, 0.706], [0.036, 6.94, 6.598], [9.815, 9.503, 5.097], [6.279, 6.759, 7.86], [4.199, 8.25, 2.593], [8.275, 8.465, 10.107], [0.218, 7.745, 1.28], [9.132, 1.963, 4.725], [2.998, 6.169, 5.377], [5.252, 0.036, 3.002], [5.275, 9.582, 8.601], [10.299, 9.868, 9.232], [7.926, 0.346, 9.627], [9.804, 1.361, 7.486], [2.586, 10.699, 8.844], [2.109, 4.946, 10.429], [4.537, 8.275, 6.143], [9.065, 7.539, 3.169], [7.528, 7.367, 5.375], [4.501, 0.858, 6.395], [4.297, 4.25, 8.527], [8.277, 0.536, 2.695], [7.46, 4.727, 2.814], [1.319, 7.845, 4.03], [0.22, 4.526, 7.749], [1.635, 2.312, 9.205], [8.299, 9.328, 7.626], [4.23, 4.251, 1.174], [1.833, 9.482, 6.578], [6.687, 8.574, 2.726]], "Si": [[9.49, 1.52, 3.179], [5.353, 9.367, 2.238], [2.055, 2.563, 5.322], [8.65, 9.74, 9.147], [10.366, 6.063, 7.912], [2.623, 4.537, 1.179], [2.529, 1.125, 9.955], [9.86, 6.728, 1.973]], "Zn": [[8.959, 10.717, 6.385], [7.276, 1.814, 5.453], [9.545, 7.397, 5.214], [5.8, 4.242, 3.953], [4.244, 7.418, 4.418], [6.483, 1.492, 2.42], [0.392, 2.597, 0.141], [4.832, 6.226, 1.674], [3.767, 10.009, 7.259], [4.726, 8.452, 10.105], [10.235, 8.227, 10.358], [4.542, 0.905, 4.522], [9.214, 4.361, 3.603], [1.908, 7.547, 6.382], [7.164, 6.684, 3.42]]}}, "run_times": ["melt and quench on the learned potential PET-MAD-S 1.6 (with VASP's single points, to correct its pressure), 6 runs (96 to 101 atoms): 1,973 to 4,972 s each on 16 vCPUs (AMD EPYC, Intel Xeon).", "r²SCAN+rVV10 relaxation in VASP, 6 runs (96 to 101 atoms): 966 to 2,571 s each on 16 vCPUs (AMD EPYC, Intel Xeon).", "r²SCAN response to a field in VASP, 4 runs (99 to 101 atoms): 1,701 to 8,334 s each on 16 vCPUs (AMD EPYC, Intel Xeon).", "r²SCAN+rVV10 force constants in VASP, 4 runs (99 to 101 atoms): 1,390 to 2,018 s each on 16 vCPUs (AMD EPYC, Intel Xeon).", "r²SCAN+rVV10 elastic constants in VASP, 6 runs (96 to 101 atoms): 2,337 to 3,785 s each on 16 vCPUs (AMD EPYC, Intel Xeon).", "HSE06 levels in VASP, 4 runs (99 to 101 atoms): 174 to 375 s each on 16 vCPUs (AMD EPYC, Intel Xeon).", "r²SCAN optical spectrum in VASP, 4 runs (99 to 101 atoms): 1,555 to 2,289 s each on 16 vCPUs (AMD EPYC, Intel Xeon)."]}